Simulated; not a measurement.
{"fragment": "MoO2Br", "formula": "MoO2Br", "covered_by": "O*, 12 in the cell, or 10.7 a nm²", "face": "Mo(110)", "about": "Part of a network of reactions for the thermal atomic layer deposition of Mo on itself. The slab was cut from the crystal at rev-vdW-DF2's lattice (a = 3.149 Å), and is 6.7 Å thick, with its lowest 50% of atoms held. In rev-vdW-DF2's tests of this slab with Cl, CO and an adatom, a finer k-mesh than the energies' moved an energy of adsorption by up to 0.03 eV (1.5%), a wider cell (where the site was the same) by 0.02 eV (0.8%), and more held layers by 0.02 eV (0.9%), where the percentages are of those energies' mean size. ", "method": "Plane-wave PAW DFT in our DFT code. rev-vdW-DF2 made the structures and vibrations, from starts that learned potentials proposed, and r²SCAN+rVV10, optB88-vdW and RPBE are single points on those structures. optB88-vdW is close kin to rev-vdW-DF2, so their agreement shows little. RPBE has no dispersion, so it binds large fragments too weakly, to the slab and to each other. A star marks what is adsorbed. Energies are electronic, with no zero-point energy unless they say so. PET-MAD ran with D3 dispersion. The slab is Mo64, with its lowest 32 atoms held, in a cell of 1.12 nm² by 22.5 Å, with a dipole correction. Its k-mesh is 2×2 shifted for structures and 3×3 for energies, which are extrapolated from a Gaussian smearing of 0.2 eV. Each energy had a search for lower electronic states. rev-vdW-DF2's also tested for a magnet, and the other methods have spin only where it found one. In a bond or a structure the slab's atoms are marked (s) and the layer's (l), and z is from the slab's highest atom under the layer alone. Atoms count as bonded within 1.22 times the sum of their covalent radii plus 0.1 Å, and hollows of different stacking aren't told apart. Wavenumbers are with the slab held still, so by the reduced mass the stretch of a bond to one of its atoms is too low, by up to about half where that atom is much the lighter. The layer is held still too, so the stretch of a heavy atom's bond to one of its light atoms can be several times too low. The layer's copies are spectators, and whatever the equation names is added to them. Every structure has that same count, which stay whole on the slab but are arranged anew, and its energy is taken against the layer alone, as its own search arranged it, which needn't be the lowest way. What is added can squeeze the spectators into the rest of a small cell, which can cost more than on a wide face at this coverage. Only a metal atom that is added, bare or in a complex, may bond to spectators, and not if one of its ligands is their like. Any other bond to one counts as another species, and so as another step. Whether such a layer would form, or last at a process's temperature, isn't tested here.", "the_layer_alone_in_rev-vdW-DF2": {"copies_by_their_bonds": {"O to 3 Mo": 11, "O to 4 Mo": 1}}, "known_errors": ["Against 9 binding energies of H, O and small molecules on Ru, Rh and Ir, derived from measurements, the mean absolute error was 0.33 eV (29% of the mean size) in rev-vdW-DF2, 0.49 (43%) in r²SCAN+rVV10, 0.33 (29%) in optB88-vdW and 0.29 (25%) in RPBE. In rev-vdW-DF2, all of them were too strong. RPBE's error is mostly that of NH₃ and two alkanes, which it binds too weakly or not at all. In rev-vdW-DF2, 7 differences between them of over 0.2 eV (0.61 on average) were 25% off, and 100% had the right sign. So rev-vdW-DF2 missed our pass mark (0.2 eV and 25%, with differences under 50% off and 85% right in sign). Trends between faces are barely tested. No measured case had a halogen, a precursor or a large ligand, or was on Mo or a compound.", "In all 26 whole reactions that were checked against tabulated enthalpies (of metal halides, carbonyls and RuO₄), all four methods put the way from the gaseous precursor to the film too far uphill, by a mean 1.6 to 1.9 eV a molecule (47% to 57% of the mean size). Their spread doesn't show this error, and how it's shared among the steps is unknown.", "That check is of clean faces. Among spectators only two values were checked, water's binding among O on Ru and CO's barrier to burning among O on Rh (with 0.44 of a layer, against the measured 0.5), and the mean absolute error was 0.18 eV (20% of the mean size) in rev-vdW-DF2, 0.33 (37%) in r²SCAN+rVV10, 0.18 (21%) in optB88-vdW and 0.27 (30%) in RPBE. These are too few for a pass.", "A lower arrangement may exist. A fragment that is no step's reactant has seldom had such a start.", "Of 161 random states and tops on covered faces, a search twice as long from another seed found one lower by over 0.1 eV for 29 (18%), by 1.12 eV at most, and only a higher one for 25. It found one for 1 of the 2 that had none.", "In 14 random cases with no spin in the narrower cells, VASP's r²SCAN+rVV10 gave the saddles' heights over their two ends within 0.008 eV of this program's on average (1.0% of their mean size), and 0.04 eV at worst."], "search": "The learned potential PET-MAD relaxed 56 starts, and then 32 changes to the lowest. One more had DFT's state on the clean face, held while the spectators settled. Some were set aside, as it bonded to a spectator (27 starts). Another learned potential relaxed the lowest again. DFT relaxed 6 of the proposed structures.", "reaction": "MoO2Br(g) → MoO2Br*", "its_energy_eV": {"covered": {"rev-vdW-DF2": -4.03, "r²SCAN+rVV10": -4.43, "optB88-vdW": -3.9, "RPBE": -2.01, "range": "2.42 eV, 67% of their mean size (0.53 eV without RPBE)", "signs": "agree"}, "clean": {"rev-vdW-DF2": -5.62, "r²SCAN+rVV10": -6.07, "optB88-vdW": -5.59, "RPBE": -3.86}}, "rise_from_the_clean_face_eV": {"rev-vdW-DF2": 1.58, "r²SCAN+rVV10": 1.65, "optB88-vdW": 1.69, "RPBE": 1.85, "range": "0.27 eV, 16% of their mean size (0.11 eV without RPBE)", "signs": "agree"}, "in_rev-vdW-DF2": {"bonded": "Mo to 4 Mo; Br to 1 Mo; O to 3 Mo; O to 2 Mo", "bonded_on_the_clean_face": "Mo to 4 Mo; Br to 1 Mo; O to 3 Mo (×2)", "bonds_to_the_slab_Å": {"Mo1–Mo(s)": [2.54, 2.63, 2.81, 2.85], "Br2–Mo(s)": [2.85], "O3–Mo(s)": [2.08, 2.16, 2.26], "O4–Mo(s)": [2.1, 2.14]}, "own_bonds_Å": {"Mo1–Br2": 2.46, "Mo1–O3": 2.06, "Mo1–O4": 1.95}, "bader_charge_e": -1.35, "bader_charges_e": {"Mo1": 1.08, "Br2": -0.38, "O3": -1.05, "O4": -1.0}, "work_function_eV": {"the_layer_alone": 5.94, "with_it": 5.71}, "wavenumbers_cm-1": "55 76 99 111 184 252 331 351 366 381 528 558", "to_the_nearest_spectators_Å": ["O4–O(l) 2.78", "O3–O(l) 2.94", "O4–O(l) 3.08"], "structure_Å": "Mo1 0.00 0.00 1.79; Br2 -2.22 0.47 2.75; O3 1.97 0.34 1.26; O4 0.24 -1.89 1.38; Mo(s) 1.68 -1.31 -0.10; Mo(s) 0.86 1.33 -0.20; Mo(s) -1.12 -1.39 -0.14; Mo(s) -1.84 1.18 0.02; Mo(s) 3.57 1.22 -0.07; O(l) 2.99 -2.24 1.10; O(l) 4.90 0.30 1.11; O(l) 1.17 -4.82 1.10"}, "doubts": ["Some of these results are doubtful; see the notes after them."], "notes_on_the_results": {"doubts": ["In rev-vdW-DF2 2 of 5 starts of MoO2Br* on the clean face didn't stay as they were. The lowest of those became MoO* + Br* + O*, 0.30 eV below the given state, which may be short-lived."]}, "run_times": ["a search for a fragment's layers with the learned potential PET-MAD (89 atoms): 1,288 s on 16 vCPUs (AMD EPYC).", "anneals by molecular dynamics, and relaxations with a learned potential, and not DFT (76 atoms): 125 s on one shared H100.", "relaxations with a learned potential, and not DFT, 2 runs (76 to 80 atoms): 1 to 2 s each on one shared H100.", "rev-vdW-DF2 relaxation of a slab in our DFT code, 11 runs (76 to 80 atoms): 40 to 445 s each on 16 vCPUs (AMD EPYC, Intel Xeon).", "rev-vdW-DF2 single point on a slab in our DFT code, with a search for lower electronic states, 4 runs (76 to 80 atoms): 17 to 1,303 s each on 16 vCPUs (AMD EPYC, Intel Xeon).", "a search for a fragment's poses with the learned potential PET-MAD (68 atoms): 304 s on 16 vCPUs (AMD EPYC).", "a search for a fragment's poses among spectators with the learned potential PET-MAD (80 atoms): 164 s on 16 vCPUs (AMD EPYC).", "a search for spectators' places around a held fragment with the learned potential PET-MAD (80 atoms): 116 s on 16 vCPUs (Intel Xeon).", "r²SCAN+rVV10 single point on a slab in our DFT code, with a search for lower electronic states, 2 runs (76 to 80 atoms): 117 to 189 s each on 16 vCPUs (AMD EPYC).", "optB88-vdW single point on a slab in our DFT code, with a search for lower electronic states, 2 runs (76 to 80 atoms): 35 to 73 s each on 16 vCPUs (AMD EPYC).", "RPBE single point on a slab in our DFT code, with a search for lower electronic states, 2 runs (76 to 80 atoms): 31 to 52 s each on 16 vCPUs (AMD EPYC, Intel Xeon).", "rev-vdW-DF2 force constants of an adsorbate by finite differences in our DFT code (80 atoms): 364 s on 16 vCPUs (AMD EPYC)."]}